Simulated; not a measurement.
{"formula": "RbOsF6", "space_group": "R-3m", "property": "band gap", "method": {"name": "HSE06, without phonons or spin–orbit coupling", "program": "dft", "known_error": "In our one test on a magnet of a 4d or 5d metal HSE06's gap was about 2 eV wider than the measured one, and in 44 magnetic insulators of 3d metals it missed by 0.7 eV on average."}, "notes": ["Whether the gap is direct is judged in the zone of the magnetic cell, which is twice as large as the crystal's primitive cell and folds its bands.", "Excitations within a partly filled d shell can absorb light far below this gap.", "Spin–orbit coupling, which is left out, may change this gap.", "The remaining notes are on the crystal's structure and ground state.", "The magnetic orders were compared without spin–orbit coupling, which is strong on Os, and can change which is lowest.", "r²SCAN can choose the wrong magnetic order, or give one to a crystal that really has none."], "structure": {"cell": {"a": 7.733, "c": 7.623}, "sites": [["Rb", "3a", 0, 0, 0], ["Os", "3b", 0, 0, 0.5], ["F", "18h", 0.1136, 0.8864, 0.6468]], "relaxed_in": "r²SCAN", "starting_structure": "a calculated one from the Alexandria database"}, "values": {"band_gap_eV": 3.83, "gap_type": "direct", "least_direct_gap_eV": 3.83, "band_gap_with_spin_orbit_eV": null}, "ground_state": {"method": "r²SCAN", "program": "dft", "energy_above_hull_meV_per_atom": 0, "band_gap_eV": 2.28, "band_gap_with_spin_orbit_eV": 1.84, "magnetic_order": "antiferromagnetic"}, "notes_on_the_results": {"notes": ["HSE06 with spin–orbit coupling isn't set up here for magnets. The change that the coupling makes in r²SCAN would leave a gap of 3.39 eV, but what it does to this partly filled shell there needn't hold in HSE06."]}, "run_times": {"this_property": ["HSE06 single point with band energies (16 atoms, 3×3×3 k-mesh, bands at 4 k-points, spin-polarised): 36 s on 16 vCPUs (AMD EPYC)."]}}